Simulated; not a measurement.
{"material": "amorphous Ge₄₄Si₂₂Se₃₄", "nominal_atomic_percent": {"Ge": 44.0, "Se": 34.0, "Si": 22.0}, "how_its_cells_were_made": "A learned potential (a NEP) cooled 6 melts of about 100 atoms (starting temperature 1200 K) at 0.7 K/ps, under 0.3 GPa, and another, PET-MAD, annealed them. VASP, in r²SCAN+rVV10 without spin, then relaxed each glass's atoms and volume at 0 K. The melts were cooled under a load, which was chosen to bring six trial glasses near their measured densities. So fast a quench leaves more disorder than a real glass has, and the composition may really crystallise or unmix.", "cell": "Number 1 of 6. One cell's values scatter about the glass's.", "atoms_in_the_cell": {"Ge": 44, "Se": 34, "Si": 22}, "structure": {"method": "A learned potential's quench, last relaxed in r²SCAN+rVV10 by our DFT code.", "cubic_cell_side_angstrom": 13.563, "positions_angstrom": {"Ge": [[12.65, 8.39, 11.57], [10.96, 2.05, 7.45], [6.82, 8.06, 8.72], [3.04, 10.74, 0.85], [4.59, 7.88, 9.76], [9.95, 6.99, 6.14], [1.4, 8.09, 12.38], [6.01, 3.12, 12.16], [1.48, 12.3, 1.8], [2.91, 8.87, 2.39], [5.22, 11.78, 0.79], [3.97, 1.78, 5.87], [0.82, 3.95, 9.08], [4.7, 9.22, 5.94], [4.64, 9.97, 11.05], [7.84, 5.49, 2.31], [12.07, 1.23, 13.47], [0.68, 6.35, 8.73], [10.55, 13.04, 12.56], [10.4, 4.65, 9.51], [6.55, 10.15, 7.33], [12.61, 3.45, 12.56], [2.05, 1.98, 8.28], [2.99, 10.25, 4.44], [8.52, 10.49, 10.46], [8.4, 10.38, 12.92], [2.44, 6.77, 10.53], [1.89, 5.12, 1.36], [8.84, 8.0, 10.14], [4.26, 4.64, 2.11], [0.13, 9.06, 7.0], [1.96, 13.51, 9.79], [6.39, 3.81, 1.02], [2.45, 10.29, 12.13], [4.67, 7.16, 2.59], [10.94, 5.04, 13.36], [0.89, 12.15, 11.55], [11.39, 7.49, 13.51], [12.13, 5.61, 3.25], [0.69, 0.1, 13.5], [12.44, 7.93, 9.18], [6.19, 0.43, 13.52], [13.22, 11.55, 3.26], [8.41, 12.71, 0.22]], "Se": [[12.72, 0.36, 3.63], [0.94, 11.2, 5.31], [3.62, 5.48, 5.66], [10.78, 11.76, 10.37], [11.54, 9.06, 5.64], [3.33, 8.31, 7.66], [0.34, 4.0, 2.81], [0.56, 6.63, 6.22], [6.16, 11.2, 2.95], [6.25, 7.73, 4.39], [2.54, 4.33, 10.99], [3.05, 0.17, 2.97], [7.06, 5.97, 7.57], [9.63, 12.72, 2.32], [7.39, 0.41, 5.08], [1.66, 1.21, 6.08], [12.06, 1.23, 9.42], [11.81, 11.25, 0.22], [6.25, 1.64, 2.08], [7.67, 13.51, 8.73], [10.73, 13.53, 6.31], [8.66, 10.64, 6.36], [6.66, 3.85, 4.9], [5.92, 5.42, 11.03], [9.86, 2.62, 2.98], [5.61, 7.81, 0.35], [12.63, 3.48, 6.4], [4.35, 2.58, 8.13], [2.51, 11.61, 8.38], [9.56, 9.17, 2.88], [2.41, 1.8, 13.54], [9.07, 3.24, 8.06], [4.06, 0.12, 11.03], [8.46, 2.51, 11.99]], "Si": [[9.38, 8.65, 0.62], [9.33, 4.57, 11.66], [12.47, 10.77, 11.64], [10.17, 4.7, 2.06], [6.06, 10.0, 13.02], [12.69, 7.62, 2.0], [1.32, 7.48, 1.21], [4.39, 3.69, 4.39], [11.1, 0.91, 2.12], [11.98, 5.65, 5.7], [5.85, 12.37, 7.96], [4.36, 12.14, 4.01], [12.36, 3.36, 10.17], [8.58, 12.92, 6.71], [1.38, 3.76, 13.0], [4.4, 11.91, 9.67], [10.39, 6.88, 8.6], [7.81, 6.95, 0.4], [11.81, 9.4, 3.32], [7.88, 6.36, 11.69], [5.3, 13.34, 5.83], [5.86, 5.8, 5.7]]}}, "density": {"method": "The volume that VASP's r²SCAN+rVV10 gave after the learned potential's quench.", "known_error": "It was about 4% under the measured density in 32 chalcogenide glasses and films.", "g_per_cm3": 4.33}, "thermal_conductivity": {"method": "Calculated by the harmonic theory of Allen and Feldman, in r²SCAN+rVV10 without spin, by our plane-wave PAW DFT code. That relaxed the cell's atoms again at its volume, to 0.003 eV/Å, and found its force constants by perturbation theory, at 300 eV and Γ. They were interpolated to 4×4×4 wavevectors, with the long-ranged forces of the Born charges. A mode's diffusivity sums its couplings to the others by the heat flux, and we gave that sum's delta function a Gaussian's standard deviation of 0.55 meV, which is four spacings of the lower half of the modes. The modes have Bose–Einstein statistics, and the structure is frozen at every temperature. Anharmonicity, the long free paths of sound waves, any electrons' heat and a film's interfaces are left out.", "known_error": "It usually reads low, and it failed its check on changes. For about 35 chalcogenide glasses and films at room temperature, it gave a median of about 0.75 of the measured value, and 0.6 to 1.15 for eight in ten. Most bulk selenides read about 0.7, as did Ge₂Sb₂Te₅, the best-measured film, while one laboratory's films and two Te-rich glasses mostly read high. It followed the changes among bulk Ge–Ga–Se glasses, but among like tellurides it did worse than assuming none. Other temperatures are unchecked, and many such glasses soften or crystallise below 600 K.", "at_300_k_w_per_m_k": 0.237, "along_x_y_and_z_at_300_k_w_per_m_k": [0.211, 0.269, 0.229], "by_temperature_w_per_m_k": {"100 K": 0.202, "150 K": 0.221, "200 K": 0.23, "250 K": 0.234, "300 K": 0.237, "400 K": 0.239, "500 K": 0.24, "600 K": 0.241}}, "dielectric_response": {"method": "Perturbation theory in r²SCAN+rVV10 by our DFT code, on one shifted k-point, with the ions' part from the harmonic modes at Γ. One soft mode can dominate that part in a cell.", "known_error": "These weren't checked against measurements, and defect levels in a quenched cell's gap can inflate them. In 99 chalcogenide cells the electronic constant was a median 6% above that of a method in VASP, and the static one 9%. In this cell, the program warned that the k-points may be too few for this response.", "electronic_dielectric_constant": 14.8, "static_dielectric_constant": 20.4, "mean_born_charges_e": {"Ge": 0.77, "Se": -1.75, "Si": 1.16}}, "run_times": ["r²SCAN+rVV10 relaxation, perturbation theory with a field and Allen–Feldman sums in our DFT code (100 atoms): 869 s on 16 vCPUs (AMD EPYC)."]}